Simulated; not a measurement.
{"formula": "CsEu(NH2)3", "space_group": "C2/c", "property": "band gap", "method": {"name": "HSE06, without phonons or spin–orbit coupling", "program": "our DFT code", "known_error": "In our tests on three rock-salt chalcogenides of divalent europium, HSE06's gap was 1 to 1.5 eV narrower than the measured one, and we have no test on its other compounds."}, "notes": ["With divalent europium this gap depends on the code: VASP's is usually about 0.3 eV narrower than our DFT code's.", "HSE06 with spin–orbit coupling isn't set up here for magnets.", "Coordinates of k are in the reciprocal axes of the conventional cell.", "The remaining notes are on the crystal's structure and ground state.", "r²SCAN can make the volume of a compound of divalent Eu 5% too small.", "r²SCAN can choose the wrong magnetic order in a metal."], "caution": "The crystal's structure or ground state is in some doubt; see the notes after the results.", "values": {"band_gap_eV": 0.53, "gap_type": "direct", "valence_top_at": "Γ", "conduction_bottom_at": "Γ", "least_direct_gap_eV": 0.53, "band_gap_with_spin_orbit_eV": null}, "structure": {"cell": {"a": 7.352, "b": 12.407, "c": 7.028, "beta": 108.69}, "sites": [["Cs", "4e", 0, 0.2964, 0.25], ["Eu", "4a", 0, 0, 0], ["N", "4e", 0, 0.8426, 0.25], ["N", "8f", 0.2457, 0.0735, 0.3368], ["H", "8f", 0.1075, 0.2093, 0.8238], ["H", "8f", 0.1535, 0.4856, 0.6101], ["H", "8f", 0.1742, 0.3674, 0.6992]], "relaxed_in": "r²SCAN", "starting_structure": "a guess, made by putting other elements into another crystal's structure, and relaxing or resizing it with learned potentials"}, "ground_state": {"method": "r²SCAN", "program": "our DFT code", "energy_above_hull_meV_per_atom": 0, "band_gap_eV": 0.0, "magnetic_order": "ferromagnetic", "kind_of_order_is_decided_in_this_method": false}, "notes_on_the_results": {"notes": ["Both edges belong to the majority spin.", "The valence bands are as high at the zone-boundary point k = (0, 1, 0), to within 0.01 eV.", "The structure was relaxed as a metal's, since r²SCAN leaves it no gap.", "The remaining notes are on the crystal's structure and ground state.", "The magnetic order is undecided, since the lowest states are too close to rank with confidence.", "r²SCAN puts europium's filled 4f states too high, which often closes a gap, and then makes its magnetic order unreliable. In that functional the crystal's electrons nearly fill whole bands, so the real one may well be a semiconductor."]}, "run_times": {"this_property": ["Our DFT code, HSE06 single point with band energies, 2 runs (22 atoms, 60 k-points, spin-polarised): 79 s (bands at 5 k-points) and 82 s (bands at 6 k-points) on 16 vCPUs (Intel Xeon).", "Our DFT code, HSE06 single point with band energies (22 atoms, 60 k-points, bands at 6 k-points, spin-polarised): 46 s on 32 vCPUs (Intel Xeon).", "Our DFT code, PBEsol+U single point, 2 runs (22 atoms, 8 k-points, spin-polarised): 8 to 10 s each on 4 vCPUs (Intel Xeon).", "Our DFT code, PBEsol+U search for the lowest filling of the orbitals (22 atoms, 8 k-points, spin-polarised, light settings): 23 s on 4 vCPUs (Intel Xeon).", "Together these used 70 vCPU-minutes."]}}